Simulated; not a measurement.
{"series": "Responses to fields and strains: Hf0.5Zr0.5O2 with 2n La on cation sites and n anion vacancies, in a cell of 32 formula units, as a (111) film at 0% strain", "what_changes": "the number n", "about": "These values are gathered from the members' own records, and the series may have further members that aren't given here. A pair of members is compared in the methods that have both. The methods disagree on it if two put it in opposite orders, each by more than any stated margin, and it's otherwise too close to tell if one is within that margin. Signs are counted likewise. A percentage is null where the mean size is within the margin. Agreement between methods doesn't show that they're right.", "quantities": [{"quantity": "the polar phase's static permittivity normal to the film", "methods_and_checks": ["DFT, for one domain at 0 K, from structures that the learned potential PET-MAD proposed. Each functional has its own relaxations. Against measurements, the static permittivity of stress-free cells in r²SCAN+rVV10 had errors of −31 to +145% (8 values) in HfO2 and its alloys and −11 to +27% (6 values) in ZrO2 and its alloys."], "members": [{"member": "n = 0 (Hf16Zr16O64)", "r²SCAN+rVV10": 23.0, "r²SCAN": 23.7, "PBEsol": 24.3, "LDA": 22.8}, {"member": "n = 1 (Hf15Zr15La2O63)", "r²SCAN+rVV10": 24.0, "r²SCAN": 24.9, "PBEsol": 25.3, "LDA": 23.8}, {"member": "n = 2 (Hf14Zr14La4O62)", "note": "In LDA the polar cell lies 25% of the way from the pure phase to the antipolar phase, so its piezoelectric constants can be far from an undistorted one's.", "r²SCAN+rVV10": 26.5, "r²SCAN": 27.0, "PBEsol": 27.5, "LDA": 26.4}], "agreement": {"margin": 0.3, "all methods": {"on_each_member's_sign": {"agree": 3, "disagree": 0}, "on_each_pair's_order": {"agree": 3, "disagree": 0}}, "r²SCAN against r²SCAN+rVV10": {"on_each_member's_sign": {"agree": 3, "disagree": 0}, "on_each_pair's_order": {"agree": 3, "disagree": 0}, "mean_difference": 0.7, "mean_absolute_difference_as_percent_of_the_mean_size": 2.9, "mean_absolute_difference_in_changes_between_members_as_percent_of_their_mean_size": 11.4}, "PBEsol against r²SCAN+rVV10": {"on_each_member's_sign": {"agree": 3, "disagree": 0}, "on_each_pair's_order": {"agree": 3, "disagree": 0}, "mean_difference": 1.2, "mean_absolute_difference_as_percent_of_the_mean_size": 4.9, "mean_absolute_difference_in_changes_between_members_as_percent_of_their_mean_size": 8.6}, "LDA against r²SCAN+rVV10": {"on_each_member's_sign": {"agree": 3, "disagree": 0}, "on_each_pair's_order": {"agree": 3, "disagree": 0}, "mean_difference": -0.167, "mean_absolute_difference_as_percent_of_the_mean_size": 0.7, "mean_absolute_difference_in_changes_between_members_as_percent_of_their_mean_size": 2.9}}}, {"quantity": "the polar phase's e33, in C/m²", "methods_and_checks": ["DFT, for one domain at 0 K, from structures that the learned potential PET-MAD proposed. Each functional has its own relaxations. Signs are for an axis along the polarisation, as counted from the fluorite structure. This quantity wasn't checked against measurements in HfO2 or ZrO2."], "members": [{"member": "n = 0 (Hf16Zr16O64)", "r²SCAN+rVV10": -1.51, "r²SCAN": -1.37, "PBEsol": -1.44, "LDA": -1.61}, {"member": "n = 1 (Hf15Zr15La2O63)", "r²SCAN+rVV10": -1.48, "r²SCAN": -1.33, "PBEsol": -1.4, "LDA": -1.6}, {"member": "n = 2 (Hf14Zr14La4O62)", "note": "In LDA the polar cell lies 25% of the way from the pure phase to the antipolar phase, so its piezoelectric constants can be far from an undistorted one's.", "r²SCAN": -0.17, "PBEsol": -0.45, "LDA": -0.53}]}, {"quantity": "the polar phase's d33 with its plane clamped, in pm/V", "methods_and_checks": ["DFT, for one domain at 0 K, from structures that the learned potential PET-MAD proposed. Each functional has its own relaxations. Signs are for an axis along the polarisation, as counted from the fluorite structure. This quantity wasn't checked against measurements in HfO2 or ZrO2."], "members": [{"member": "n = 0 (Hf16Zr16O64)", "r²SCAN+rVV10": -2.18, "r²SCAN": -2.38, "PBEsol": -2.06, "LDA": -1.77}, {"member": "n = 1 (Hf15Zr15La2O63)", "r²SCAN+rVV10": -3.55, "r²SCAN": -3.89, "PBEsol": -3.22, "LDA": -2.7}, {"member": "n = 2 (Hf14Zr14La4O62)", "note": "In LDA the polar cell lies 25% of the way from the pure phase to the antipolar phase, so its piezoelectric constants can be far from an undistorted one's.", "r²SCAN": -2.88, "PBEsol": -1.85, "LDA": -1.42}]}, {"quantity": "the tetragonal phase's static permittivity normal to the film, with its fourfold axis at about 55° to the film's normal", "methods_and_checks": ["DFT, for one domain at 0 K, from structures that the learned potential PET-MAD proposed. Each functional has its own relaxations. Against measurements, the static permittivity of stress-free cells in r²SCAN+rVV10 had errors of −31 to +145% (8 values) in HfO2 and its alloys and −11 to +27% (6 values) in ZrO2 and its alloys."], "members": [{"member": "n = 0 (Hf16Zr16O64)", "r²SCAN+rVV10": 66.4, "r²SCAN": 85.7, "PBEsol": 68.5, "LDA": 48.3}, {"member": "n = 1 (Hf15Zr15La2O63)", "note": "In every method the tetragonal cell has distorted with the cell's own period, and only 57 to 65% of the Hf and Zr that could have eight bonds keep them. That can halve its permittivity.", "r²SCAN+rVV10": 38.6, "r²SCAN": 41.1, "PBEsol": 40.1, "LDA": 36.2}, {"member": "n = 2 (Hf14Zr14La4O62)", "note": "In every method the tetragonal cell has distorted with the cell's own period, and only 33 to 43% of the Hf and Zr that could have eight bonds keep them. That can halve its permittivity.", "r²SCAN+rVV10": 27.4, "r²SCAN": 29.3, "PBEsol": 29.5, "LDA": 30.1}], "agreement": {"margin": 0.5, "all methods": {"on_each_member's_sign": {"agree": 3, "disagree": 0}, "on_each_pair's_order": {"agree": 3, "disagree": 0}}, "r²SCAN against r²SCAN+rVV10": {"on_each_member's_sign": {"agree": 3, "disagree": 0}, "on_each_pair's_order": {"agree": 3, "disagree": 0}, "mean_difference": 7.9, "mean_absolute_difference_as_percent_of_the_mean_size": 17.9, "mean_absolute_difference_in_changes_between_members_as_percent_of_their_mean_size": 44.6}, "PBEsol against r²SCAN+rVV10": {"on_each_member's_sign": {"agree": 3, "disagree": 0}, "on_each_pair's_order": {"agree": 3, "disagree": 0}, "mean_difference": 1.9, "mean_absolute_difference_as_percent_of_the_mean_size": 4.3, "mean_absolute_difference_in_changes_between_members_as_percent_of_their_mean_size": 1.5}, "LDA against r²SCAN+rVV10": {"on_each_member's_sign": {"agree": 3, "disagree": 0}, "on_each_pair's_order": {"agree": 3, "disagree": 0}, "mean_difference": -5.93, "mean_absolute_difference_as_percent_of_the_mean_size": 17.5, "mean_absolute_difference_in_changes_between_members_as_percent_of_their_mean_size": 53.3}}}]}